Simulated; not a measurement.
{"formula": "PtBi3", "space_group": "Im-3", "property": "optical response and colour of a metal", "method": {"name": "r²SCAN+rVV10", "program": "dft", "known_error": "In our tests on 21 metals, its reflectance near 633 nm missed the measured one by 4 percentage points in the median, but by 19 to 28 in copper, TiN and AuAl₂, and in an earlier test by 38 in VN."}, "notes": ["The spectrum is that of independent particles, without local fields or spin–orbit coupling. The free electrons' damping isn't calculated, but taken as 0.1 eV. The transitions between bands are smeared by 0.1 eV, and their lifetimes, which would smooth peaks and dips, are left out.", "A reflectance is a flat surface's at normal incidence, and the colour is that of its mirror reflection in daylight. They and ε are means over polarisations. The film is free-standing and has that mean ε, and the sunlight is AM1.5G. The sphere is far smaller than the wavelength, and a value for a range is a mean over photon energy.", "The lowest plasmon is taken as the first energy at which ε₁ rises through zero with an ε₂ under 2, or under 5 if that zero is sharp. The strongest peak of energy loss can lie far higher. Over 8 eV ε₁ often grazes zero, so the plasmon can be many eV wide, and another zero could have counted. Its energy hasn't been tested against measurement."], "structure": {"cell": {"a": 9.854}, "sites": [["Pt", "8c", 0.25, 0.25, 0.25], ["Bi", "24g", 0, 0.1567, 0.3381]], "relaxed_in": "r²SCAN+rVV10", "starting_structure": "a calculated one, made by putting other elements into a structure from the Materials Project or the Crystallography Open Database and relaxing it with the learned potential PET-OMat"}, "values": {"unscreened_plasma_energy_of_free_electrons_eV": 3.61, "lowest_plasmon_eV": 13.14, "interband_onset_eV": null, "reflectance_percent": {"450 nm": 58, "550 nm": 59, "633 nm": 64, "650 nm": 64}, "permittivity_at_633_nm": {"ε1": -8.6, "ε2": 23}, "interband_ε2": {"0.5 eV": 70, "0.75 eV": 41, "1 eV": 30, "1.25 eV": 39, "1.5 eV": 37, "2 eV": 22, "3 eV": 13, "5 eV": 5.9}, "plasmonic_quality_−ε1/ε2_at_633_nm": 0.37, "colour_CIELAB": {"L*": 82, "a*": 2, "b*": 2, "C*": 3}, "sunlight_absorbed_by_an_opaque_piece_percent": 37, "daylight_through_a_10_nm_film_percent": 21, "absorption_of_a_small_sphere_in_water_um2_per_um3": {"400 to 700 nm": 15, "700 to 1350 nm": 4.0}, "mean_interband_ε2_from_800_to_2500_nm": 39}, "ground_state": {"method": "r²SCAN+rVV10", "program": "dft", "energy_above_hull_meV_per_atom": 56, "magnetic_order": "none"}, "notes_on_the_results": {"notes": ["The mean ε₁ first rises through zero at 0.99 eV, but with an ε₂ of 31 that is too damped to count as a plasmon. The lowest zero that is sharp, or has little loss, is the plasmon at 13.14 eV.", "Up to 8 eV, the mean ε₂ of the transitions between bands has a local peak of 40 at 1.4 eV. It is already over 1 at 0.3 eV, the lowest energy that is looked at, so no onset is given. A clear window, in which it stays under 1 just above the plasmon, is looked for only where the plasmon lies under 5 eV.", "The absorption of a small sphere of it in water has no strong, clear peak between 0.5 and 5 eV, but rises to 89 μm² per μm³ by 5 eV. The sphere's plasmon needs ε₁ near −3.5 and a small ε₂."]}, "run_times": {"this_property": ["r²SCAN+rVV10 single point with independent-particle optics (16 atoms, 5×5×5 k-mesh, 276 bands, k·p interpolation between the k-points): 2.3 min on 4 vCPUs (Intel Xeon)."]}}